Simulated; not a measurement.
{"formula": "AlNbO4", "space_group": "C2/m", "property": "band gap under pressure", "method": {"name": "r²SCAN, from cells of slightly less and more volume with the shape and atoms relaxed, at 0 K", "program": "dft", "known_error": "In our tests of r²SCAN on nine mostly stiff crystals without moments, the gap's dE/d ln V was on average 1.0 eV from the measured one and its dE/dP 7 meV per GPa, though a soft crystal's error per GPa can be many times that."}, "notes": ["The remaining notes are on the crystal's structure and ground state.", "In a wide-gap oxide of Ti, V, Nb, Ta, Mo or W, the gap in r²SCAN is typically 0 to 15% below the measured edge of absorption, by our tests."], "structure": {"cell": {"a": 12.135, "b": 3.766, "c": 6.482, "beta": 107.76}, "sites": [["Al", "4i", 0.2021, 0, 0.3235], ["Nb", "4i", 0.1047, 0, 0.7369], ["O", "4i", 0.0572, 0, 0.3624], ["O", "4i", 0.1409, 0, 0.0265], ["O", "4i", 0.2631, 0, 0.6417], ["O", "4i", 0.3576, 0, 0.2965]], "relaxed_in": "r²SCAN", "starting_structure": "a calculated one from the Materials Project"}, "values": {"gap_slope_with_pressure_meV_per_GPa": 5.3, "gap_slope_with_log_volume_eV": -1.02, "least_direct_gap_slope_with_log_volume_eV": -1.79, "hydrostatic_bulk_modulus_GPa": 193}, "ground_state": {"method": "r²SCAN", "program": "dft", "energy_above_hull_meV_per_atom": 0, "band_gap_eV": 4.04, "magnetic_order": "none"}, "notes_on_the_results": {"notes": ["With 2% less and more volume (steps of 0.02 in ln V), and the shape and atoms relaxed, the pressure changes by +4.01 and −3.69 GPa, which is a bulk modulus of 193 GPa. Each 1% of volume changes a by 0.35%, b by 0.31% and c by 0.32%, and the angles too.", "The r²SCAN gap changes by +22 meV when squeezed and by −19 meV when stretched, so dE/d ln V is −1.02 eV and dE/dP is 5.3 meV per GPa.", "The least direct gap changes by +36 meV when squeezed and by −36 meV when stretched, so its dE/d ln V is −1.79 eV and its dE/dP is 9.3 meV per GPa."]}, "run_times": {"this_property": ["r²SCAN relaxation in a fixed cell, 7 runs (12 atoms, 288 k-points): from 8 s (1 step) to 48 s (7 steps) on 16 vCPUs, summing to 2.8 min.", "r²SCAN single point with band energies, 3 runs (12 atoms, 72 k-points): from 11 s (bands at 45 k-points) to 15 s (bands at 77 k-points) on 4 vCPUs (Intel Xeon), summing to 40 s.", "Together these used 48 vCPU-minutes."]}}